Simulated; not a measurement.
{"formula": "ZnS", "space_group": "F-43m", "property": "point defect", "of": {"defect": "S vacancy"}, "method": {"name": "r²SCAN supercell at one k-point, searched from several starting structures in PBEsol, corrected for its size, and set against HSE06's band edges, with the energies of the states that are stable or nearly so from a larger supercell of 128 atoms", "program": "VASP 6.6.1, with our DFT code for the band edges and the permittivity, and pydefect 0.10.1 for the correction", "known_error": "Seven anion vacancies' levels were 0.6 eV from measured ones on average; formation energies were 0.5 eV off for Schottky and Frenkel pairs, nearly all in halides, and a like calculation of neutral oxygen vacancies was 0.8 eV off; those tests had no larger supercell."}, "notes": ["The remaining notes are on the crystal's structure and ground state.", "The gap in r²SCAN is typically 20 to 30% too narrow, by our tests."], "caution": "Some of these results are doubtful; see the notes after them.", "values": {"host_band_gap_eV": 3.37, "stable_charges": [2, 0, -1, -2], "transition_levels": [{"charges": "+2/0", "above_valence_band_eV": 1.65, "below_conduction_band_eV": 1.72}, {"charges": "0/-1", "above_valence_band_eV": 2.92, "below_conduction_band_eV": 0.45}, {"charges": "-1/-2", "above_valence_band_eV": 3.04, "below_conduction_band_eV": 0.33}], "formation_energy_with_fermi_level_at_valence_band_top_eV": {"+2": -1.13, "+1": 0.86, "0": 2.17, "-1": 5.1, "-2": 8.14, "-3": 12.5}, "formation_energy_with_fermi_level_in_mid_gap_eV": 2.17, "growth_for_these_energies": {"favours_the_defect": "most", "chemical_potentials_from_elements_at_0_K_eV": {"S": -1.96}, "in_equilibrium_with": ["elemental Zn"]}, "opposite_growth": {"chemical_potentials_from_elements_at_0_K_eV": {"S": 0.0}, "in_equilibrium_with": ["elemental S"], "adds_to_formation_energy_eV": 1.96}, "unpaired_electrons": {"+2": 0, "0": 0, "-1": 1, "-2": 0}, "capture_of_a_carrier": {"charge_before": 1, "captures": "hole", "zero_phonon_line_eV": 1.99, "relaxation_energy_eV": 1.19, "mean_phonon_energy_meV": 17, "huang_rhys_factor": 71.7, "classical_barrier_to_nonradiative_capture_eV": 0.13, "emission_peak_if_radiative_eV": 0.8, "emission_width_at_300_K_eV": 0.6}}, "structure": {"cell": {"a": 5.39}, "sites": [["Zn", "4a", 0, 0, 0], ["S", "4c", 0.25, 0.25, 0.25]], "relaxed_in": "r²SCAN", "starting_structure": "a measured one from the Crystallography Open Database"}, "ground_state": {"method": "r²SCAN", "program": "our DFT code", "energy_above_hull_meV_per_atom": 0, "magnetic_order": "none"}, "notes_on_the_results": {"notes": ["Charges from +2 to −4 were calculated, in a supercell of 54 atoms whose images lie 11.4 Å apart. There, at one mean-value k-point, away from Γ, VASP relaxed 19 defect structures with PBEsol, and then, with r²SCAN, the best at each charge that the defect held. A relaxation stops, often at its first step in the second functional, once it is predicted to gain under 4 meV more in the first or 8 meV in the second, and that gain is counted. One that runs out of steps may have up to 50 meV left. The size correction (after Kumagai and Oba) uses a static permittivity of 8.5.", "Aligned by the mean electrostatic potential, HSE06's valence-band top lies 0.46 eV below r²SCAN's, and its conduction-band bottom 0.20 eV above r²SCAN's, whose gap is 2.71 eV with the supercell's settings. Unless it is said below, a deep level stays put while those edges move, so its depth changes by that edge's shift.", "With r²SCAN, VASP also relaxed the states that are stable or nearly so in a larger supercell, of 128 atoms whose images lie 15.2 Å apart, and corrected them likewise. That changed their energies by −0.01 eV at +2, −0.01 eV at +1, −0.10 eV at 0, −0.05 eV at −1 and 0.00 eV at −2. The results include those changes, while the structures, the relaxation that follows a capture and any other state's energy are the first cell's. Counting from the valence-band top, the first cell alone gave (+2/0) at 1.70 eV; (0/−1) at 2.88 eV; (−1/−2) at 2.98 eV.", "The level (+2/0) takes more than one electron at once (negative U), and there the charge +1 lies 0.34 eV higher.", "At a charge of +2, its 4 nearest Zn (at first 2.33 Å away) move about 0.6 Å outwards. At a charge of 0, its 4 nearest Zn (at first 2.33 Å away) move about 0.25 Å inwards. At a charge of −1, with one unpaired electron and 61% of the atoms' spin on four Zn, its 4 nearest Zn (at first 2.33 Å away) move about 0.45 Å inwards. At a charge of −2, its 4 nearest Zn (at first 2.33 Å away) move about 0.5 Å inwards.", "At a charge of +1 the defect can capture a hole from the valence-band top, which frees 1.99 eV. The atoms then move, by 7.1 amu^½ Å in mass-weighted distance, and give 1.19 eV to phonons, so the emission peaks at 0.80 eV. Of that relaxation, 0.20 eV is the correction for the cell's size, mostly for the ions' polarisation beyond it. The motion and its forces are only those within the cell. By the forces that set off that motion, the phonons' mean energy is 17 meV, and so the Huang–Rhys factor is 72. That makes the band 0.33 eV wide at half its height in the cold, and 0.60 eV at 300 K. The two states' parabolas cross 0.13 eV up, which is the classical barrier to capture without light. Any error in HSE06's gap passes into these energies. This capture is at the level (+2/+1), 1.99 eV above the valence-band top and 1.38 eV below the conduction-band bottom. That isn't among the levels above, since the state at a charge of +1 misses being stable by 0.34 eV where it comes nearest. In that state, with one unpaired electron and 37% of the atoms' spin on two Zn, its 4 nearest Zn (at first 2.33 Å away) move by up to 0.3 Å outwards. Stiff modes rule the phonons' mean energy, so the Huang–Rhys factor is a lower bound. In our tests in GaN, this method's emission peaks were 0.15 to 0.9 eV too low.", "With the Fermi level at the valence-band top, the formation energy is 16.98 eV at a charge of −4. By these runs that charge is never stable, and in a larger cell the defect may not keep it.", "With the Fermi level less than 0.57 eV above the valence-band top its energy is below zero, so it would form until it had pushed the Fermi level back.", "The size correction reaches 2.3 eV in the first supercell, so the energy at a charge of −3 is less sure. The charge −1 is stable by only 0.06 eV, which is within this method's error, so it may not be stable at all. HSE06 often makes so wide a gap too narrow, by a few tenths of an eV or, in the widest, by over 2 eV, so levels may lie further from one edge or both than is given, and one just inside the true gap may be missed. The edges' error also passes into the formation energies of charged states, and of those with a shallow or localised carrier."]}, "run_times": {"this_property": ["Our DFT code, r²SCAN single point (2 atoms, 6×6×6 k-mesh): 4 s on 4 vCPUs (AMD EPYC).", "Our DFT code, HSE06 single point (2 atoms, 6×6×6 k-mesh): 4 s on 16 vCPUs (AMD EPYC).", "Our DFT code, r²SCAN single point with band energies (2 atoms, 432 k-points, bands at 4 k-points): 3 s on 4 vCPUs (AMD EPYC).", "Our DFT code, r²SCAN DFPT Γ-point phonons, permittivity and Born charges with their ground state (2 atoms, 7×7×7 k-mesh, 7×7×7 k-mesh for the density and further k-points of its own for the field's response): 7 s on 4 vCPUs (AMD EPYC).", "pydefect, finite-size charge corrections, 28 runs: 2 to 3 s each on 4 vCPUs, summing to 60 s.", "Its runs, timed or not, include those on the perfect crystal, and any on an element, but not those behind its hull of competing phases."]}}